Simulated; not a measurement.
{"material": "In₀.₂₅Al₀.₇₅P/Ge₀.₉₀₆₂₅Sn₀.₀₉₃₇₅ on Ge(110)", "family": "junctions between semiconductors of different families", "design": {"substrate": "Ge", "face": "110", "first": "In0.25Al0.75P", "second": "Ge0.90625Sn0.09375"}, "junction": "In₀.₂₅Al₀.₇₅P/Ge₀.₉₀₆₂₅Sn₀.₀₉₃₇₅ on Ge(110)", "substrate": "Ge", "face": "110", "method": "VASP. Each layer is strained to the substrate's lattice and relaxed in r²SCAN+rVV10. Its band edges are HSE06's, plus the shift that spin–orbit coupling gives the valence edge in r²SCAN. A superlattice of the two, relaxed in r²SCAN, lines them up. An alloy's conduction edge is the centre of its lowest unfolded valley. Its valence edge comes from the centre of its cell's three top levels, split again by the standard three-band formula, with its parents' calculated splitting under this strain and the cell's own strength of spin–orbit coupling.", "check_against_measurements": {"summary": "Against 14 measured junctions between families, the barrier for holes missed by 0.38 eV on average and by up to 0.75. Ten have germanium or its tin alloy as one side, six of them from one laboratory, and all ten steps came out too large in size. Only two join a III–V to a II–VI, and both came out about 0.2 eV too small. The other two, with silicon and copper chloride, came out 0.6 eV too small, and silicon-rich layers were left out of these rules after that was seen. Ten were measured on (001), where the offset depends on the interface's make-up, and all were calculated on (110). Barriers for electrons missed by 0.34 on average, their changes were no better than predicting none, and the gaps weren't scored.", "properties": {"barrier for holes": {"bar": "missed, with values 0.38 eV off on average against a bar of 0.34, though its error in a change is 0.17 where predicting no change has 0.49", "least_change_taken_as_resolved": "0.65 eV"}}, "failed": {"barrier for electrons": "an error in a change of 0.34 eV, against a bar of 0.17 and 0.33 for predicting no change"}}, "limits": "The atoms are at rest and the interfaces abrupt. Each layer is taken as coherent and uniform, whether or not it could be grown so. This method's gaps are mostly too small, by up to about 0.3 eV in cubic III–V compounds, 0.5 in cubic II–VI ones and 0.9 in ZnO, so it can close a narrow gap that is really open. Real interfaces between families mix and dope each other, which is left out. Against the centre of the top levels in cells of 256 atoms, in r²SCAN without spin–orbit coupling, an alloy's valence edge was mostly within 0.04 eV, but up to 0.12 too low in alloys of very unlike anions, whose highest, partly localised level lay up to 0.18 above it. The small cell also mixes the valleys, so the conduction edge can lie 0.3 eV above the cell's lowest level, and is then uncertain by about 0.1.", "definition": "A barrier is the step in energy that a carrier meets in passing from the first layer into the second, as the mean of the superlattice's two interfaces. For electrons it is the second layer's conduction edge less the first's, and for holes the first layer's valence edge less the second's.", "barriers_eV": {"HSE06": {"electrons": -0.104, "holes": -1.587}, "HSE06 with spin–orbit coupling": {"electrons": -0.104, "holes": -1.686}}, "alignment_as_calculated": "of type I, with both carriers in the second layer, though its smaller barrier is near enough to zero for the method's error to change the type", "first_layer": {"material": "In0.25Al0.75P", "cell": "one special quasirandom structure of 32 atoms", "unstrained_a_by_Vegards_law_A": 5.569, "mean_strain_in_plane_percent": 1.45, "strain_along_growth_axis_percent": -1.0, "mean_tensile_stress_in_plane_GPa": 2.7, "mean_bond_lengths_A": {"Al–P": 2.393, "In–P": 2.537}, "band_gap_eV": {"HSE06": 2.161, "HSE06 with spin–orbit coupling": 2.155}, "HSE06_valleys_above_conduction_edge_eV": {"X": [0.03, 0.01, 0.0], "Δ": [0.16, 0.15, 0.13], "L": [0.71, 0.72, 0.9, 0.91], "Γ": [0.84]}, "splitting_of_top_two_valence_bands_from_its_parents_under_this_strain_eV": 0.144, "small_cells_own_highest_level_above_the_valence_edge_eV": 0.009, "structure_before_relaxing": {"cell_A": [[7.99, 0.0, 0.0], [0.0, 11.3, 0.0], [0.0, 0.0, 7.808]], "symbols": ["In", "P", "In", "P", "Al", "P", "Al", "P", "Al", "P", "In", "P", "Al", "P", "Al", "P", "Al", "P", "In", "P", "Al", "P", "Al", "P", "Al", "P", "Al", "P", "Al", "P", "Al", "P"], "positions_A": [[0.0, 0.0, 0.976], [0.0, 1.412, 2.928], [1.998, 2.825, 2.928], [1.998, 4.238, 0.976], [0.0, 0.0, 4.88], [0.0, 1.412, 6.832], [1.998, 2.825, 6.832], [1.998, 4.238, 4.88], [0.0, 5.65, 0.976], [0.0, 7.062, 2.928], [1.998, 8.475, 2.928], [1.998, 9.888, 0.976], [0.0, 5.65, 4.88], [0.0, 7.062, 6.832], [1.998, 8.475, 6.832], [1.998, 9.888, 4.88], [3.995, 0.0, 0.976], [3.995, 1.412, 2.928], [5.993, 2.825, 2.928], [5.993, 4.238, 0.976], [3.995, 0.0, 4.88], [3.995, 1.412, 6.832], [5.993, 2.825, 6.832], [5.993, 4.238, 4.88], [3.995, 5.65, 0.976], [3.995, 7.062, 2.928], [5.993, 8.475, 2.928], [5.993, 9.888, 0.976], [3.995, 5.65, 4.88], [3.995, 7.062, 6.832], [5.993, 8.475, 6.832], [5.993, 9.888, 4.88]]}, "structure_after_relaxing": {"cell_A": [[7.99, 0.0, 0.0], [0.0, 11.3, 0.0], [0.0, 0.0, 7.797]], "symbols": ["In", "P", "In", "P", "Al", "P", "Al", "P", "Al", "P", "In", "P", "Al", "P", "Al", "P", "Al", "P", "In", "P", "Al", "P", "Al", "P", "Al", "P", "Al", "P", "Al", "P", "Al", "P"], "positions_A": [[-0.019, -0.045, 0.92], [-0.001, 1.33, 3.018], [2.018, 2.835, 2.936], [1.999, 4.337, 0.881], [-0.015, -0.026, 4.928], [-0.007, 1.534, 6.727], [2.013, 2.857, 6.808], [2.006, 4.357, 4.966], [-0.015, 5.668, 0.93], [-0.099, 6.988, 2.925], [2.012, 8.433, 2.947], [2.099, 9.87, 0.87], [-0.016, 5.672, 4.917], [0.001, 7.117, 6.822], [2.013, 8.45, 6.805], [1.994, 9.96, 4.985], [4.013, -0.037, 0.925], [3.997, 1.243, 2.921], [5.973, 2.835, 2.937], [5.992, 4.313, 0.869], [4.009, -0.033, 4.921], [4.007, 1.447, 6.822], [5.981, 2.845, 6.809], [5.983, 4.334, 4.981], [4.01, 5.665, 0.926], [4.095, 6.963, 2.932], [5.977, 8.435, 2.944], [5.891, 9.782, 0.966], [4.009, 5.664, 4.915], [3.994, 7.093, 6.807], [5.977, 8.444, 6.808], [5.993, 9.872, 4.89]]}}, "second_layer": {"material": "Ge0.90625Sn0.09375", "cell": "one special quasirandom structure of 32 atoms", "unstrained_a_by_Vegards_law_A": 5.733, "mean_strain_in_plane_percent": -1.45, "strain_along_growth_axis_percent": 0.89, "mean_tensile_stress_in_plane_GPa": -2.6, "mean_bond_lengths_A": {"Ge–Ge": 2.444, "Ge–Sn": 2.567, "Sn–Sn": 2.69}, "band_gap_eV": {"HSE06": 0.47, "HSE06 with spin–orbit coupling": 0.364}, "HSE06_valleys_above_conduction_edge_eV": {"L": [0.26, 0.24, 0.0, 0.0], "Γ": [0.1], "Δ": [0.43, 0.42, 0.24], "X": [0.59, 0.55, 0.3]}, "splitting_of_top_two_valence_bands_from_its_parents_under_this_strain_eV": 0.105, "small_cells_own_highest_level_above_the_valence_edge_eV": 0.015, "structure_before_relaxing": {"cell_A": [[7.99, 0.0, 0.0], [0.0, 11.3, 0.0], [0.0, 0.0, 8.179]], "symbols": ["Ge", "Ge", "Ge", "Ge", "Ge", "Ge", "Ge", "Ge", "Ge", "Ge", "Ge", "Ge", "Ge", "Ge", "Sn", "Ge", "Ge", "Ge", "Ge", "Ge", "Ge", "Ge", "Ge", "Ge", "Ge", "Ge", "Ge", "Ge", "Ge", "Sn", "Ge", "Sn"], "positions_A": [[0.0, 0.0, 1.022], [0.0, 1.412, 3.067], [1.998, 2.825, 3.067], [1.998, 4.238, 1.022], [0.0, 0.0, 5.112], [0.0, 1.412, 7.157], [1.998, 2.825, 7.157], [1.998, 4.238, 5.112], [0.0, 5.65, 1.022], [0.0, 7.062, 3.067], [1.998, 8.475, 3.067], [1.998, 9.888, 1.022], [0.0, 5.65, 5.112], [0.0, 7.062, 7.157], [1.998, 8.475, 7.157], [1.998, 9.888, 5.112], [3.995, 0.0, 1.022], [3.995, 1.412, 3.067], [5.993, 2.825, 3.067], [5.993, 4.238, 1.022], [3.995, 0.0, 5.112], [3.995, 1.412, 7.157], [5.993, 2.825, 7.157], [5.993, 4.238, 5.112], [3.995, 5.65, 1.022], [3.995, 7.062, 3.067], [5.993, 8.475, 3.067], [5.993, 9.888, 1.022], [3.995, 5.65, 5.112], [3.995, 7.062, 7.157], [5.993, 8.475, 7.157], [5.993, 9.888, 5.112]]}, "structure_after_relaxing": {"cell_A": [[7.99, 0.0, 0.0], [0.0, 11.3, 0.0], [0.0, 0.0, 8.18]], "symbols": ["Ge", "Ge", "Ge", "Ge", "Ge", "Ge", "Ge", "Ge", "Ge", "Ge", "Ge", "Ge", "Ge", "Ge", "Sn", "Ge", "Ge", "Ge", "Ge", "Ge", "Ge", "Ge", "Ge", "Ge", "Ge", "Ge", "Ge", "Ge", "Ge", "Sn", "Ge", "Sn"], "positions_A": [[-0.011, 0.052, 1.056], [-0.003, 1.447, 3.054], [1.979, 2.831, 3.053], [1.979, 4.2, 1.04], [0.062, 0.13, 5.084], [0.015, 1.431, 7.173], [1.997, 2.856, 7.173], [1.98, 4.207, 5.094], [0.001, 5.613, 1.039], [0.013, 7.032, 3.051], [1.994, 8.491, 3.062], [1.988, 9.978, 1.124], [-0.017, 5.637, 5.098], [-0.053, 6.958, 7.177], [1.92, 8.58, 7.149], [1.984, 9.989, 4.999], [4.013, 0.032, 1.042], [3.997, 1.452, 3.054], [6.009, 2.815, 3.067], [6.007, 4.185, 1.054], [3.931, 0.109, 5.095], [3.978, 1.428, 7.172], [5.991, 2.833, 7.157], [6.006, 4.185, 5.08], [3.988, 5.536, 1.125], [3.977, 7.027, 3.045], [5.991, 8.402, 2.983], [6.012, 9.895, 1.048], [4.006, 5.562, 5.003], [4.058, 6.947, 7.169], [6.083, 8.476, 7.259], [6.006, 9.884, 5.104]]}}, "superlattice_before_relaxing": {"cell_A": [[7.99, 0.0, 0.0], [0.0, 11.3, 0.0], [0.0, 0.0, 31.955]], "symbols": ["In", "P", "In", "P", "Al", "P", "Al", "P", "Al", "P", "In", "P", "Al", "P", "Al", "P", "Al", "P", "In", "P", "Al", "P", "Al", "P", "Al", "P", "Al", "P", "Al", "P", "Al", "P", "In", "P", "In", "P", "Al", "P", "Al", "P", "Al", "P", "In", "P", "Al", "P", "Al", "P", "Al", "P", "In", "P", "Al", "P", "Al", "P", "Al", "P", "Al", "P", "Al", "P", "Al", "P", "Ge", "Ge", "Ge", "Ge", "Ge", "Ge", "Ge", "Ge", "Ge", "Ge", "Ge", "Ge", "Ge", "Ge", "Sn", "Ge", "Ge", "Ge", "Ge", "Ge", "Ge", "Ge", "Ge", "Ge", "Ge", "Ge", "Ge", "Ge", "Ge", "Sn", "Ge", "Sn", "Ge", "Ge", "Ge", "Ge", "Ge", "Ge", "Ge", "Ge", "Ge", "Ge", "Ge", "Ge", "Ge", "Ge", "Sn", "Ge", "Ge", "Ge", "Ge", "Ge", "Ge", "Ge", "Ge", "Ge", "Ge", "Ge", "Ge", "Ge", "Ge", "Sn", "Ge", "Sn"], "positions_A": [[7.971, 11.255, 0.92], [7.99, 1.33, 3.018], [2.018, 2.835, 2.936], [1.999, 4.337, 0.881], [7.975, 11.274, 4.928], [7.983, 1.534, 6.727], [2.013, 2.857, 6.808], [2.006, 4.357, 4.966], [7.975, 5.668, 0.93], [7.892, 6.988, 2.925], [2.012, 8.433, 2.947], [2.099, 9.87, 0.87], [7.975, 5.672, 4.917], [0.001, 7.117, 6.822], [2.013, 8.45, 6.805], [1.994, 9.96, 4.985], [4.013, 11.263, 0.925], [3.997, 1.243, 2.921], [5.973, 2.835, 2.937], [5.992, 4.313, 0.869], [4.009, 11.267, 4.921], [4.007, 1.447, 6.822], [5.981, 2.845, 6.809], [5.983, 4.334, 4.981], [4.01, 5.665, 0.926], [4.095, 6.963, 2.932], [5.977, 8.435, 2.944], [5.891, 9.782, 0.966], [4.009, 5.664, 4.915], [3.994, 7.093, 6.807], [5.977, 8.444, 6.808], [5.993, 9.872, 4.89], [7.971, 11.255, 8.717], [7.99, 1.33, 10.816], [2.018, 2.835, 10.733], [1.999, 4.337, 8.678], [7.975, 11.274, 12.726], [7.983, 1.534, 14.524], [2.013, 2.857, 14.605], [2.006, 4.357, 12.764], [7.975, 5.668, 8.727], [7.892, 6.988, 10.722], [2.012, 8.433, 10.745], [2.099, 9.87, 8.667], [7.975, 5.672, 12.715], [0.001, 7.117, 14.62], [2.013, 8.45, 14.602], [1.994, 9.96, 12.782], [4.013, 11.263, 8.722], [3.997, 1.243, 10.718], [5.973, 2.835, 10.735], [5.992, 4.313, 8.666], [4.009, 11.267, 12.718], [4.007, 1.447, 14.619], [5.981, 2.845, 14.606], [5.983, 4.334, 12.778], [4.01, 5.665, 8.724], [4.095, 6.963, 10.729], [5.977, 8.435, 10.741], [5.891, 9.782, 8.764], [4.009, 5.664, 12.712], [3.994, 7.093, 14.605], [5.977, 8.444, 14.605], [5.993, 9.872, 12.687], [7.979, 0.052, 16.651], [7.987, 1.447, 18.649], [1.979, 2.831, 18.647], [1.979, 4.2, 16.635], [0.062, 0.13, 20.678], [0.015, 1.431, 22.768], [1.997, 2.856, 22.768], [1.98, 4.207, 20.689], [0.001, 5.613, 16.634], [0.013, 7.032, 18.645], [1.994, 8.491, 18.656], [1.988, 9.978, 16.719], [7.973, 5.637, 20.693], [7.937, 6.958, 22.771], [1.92, 8.58, 22.744], [1.984, 9.989, 20.594], [4.013, 0.032, 16.636], [3.997, 1.452, 18.649], [6.009, 2.815, 18.661], [6.007, 4.185, 16.648], [3.931, 0.109, 20.69], [3.978, 1.428, 22.767], [5.991, 2.833, 22.752], [6.006, 4.185, 20.674], [3.988, 5.536, 16.719], [3.977, 7.027, 18.64], [5.991, 8.402, 18.577], [6.012, 9.895, 16.642], [4.006, 5.562, 20.597], [4.058, 6.947, 22.764], [6.083, 8.476, 22.854], [6.006, 9.884, 20.699], [7.979, 0.052, 24.831], [7.987, 1.447, 26.829], [1.979, 2.831, 26.827], [1.979, 4.2, 24.815], [0.062, 0.13, 28.858], [0.015, 1.431, 30.948], [1.997, 2.856, 30.948], [1.98, 4.207, 28.869], [0.001, 5.613, 24.814], [0.013, 7.032, 26.826], [1.994, 8.491, 26.836], [1.988, 9.978, 24.899], [7.973, 5.637, 28.873], [7.937, 6.958, 30.951], [1.92, 8.58, 30.924], [1.984, 9.989, 28.774], [4.013, 0.032, 24.816], [3.997, 1.452, 26.829], [6.009, 2.815, 26.841], [6.007, 4.185, 24.828], [3.931, 0.109, 28.87], [3.978, 1.428, 30.947], [5.991, 2.833, 30.932], [6.006, 4.185, 28.855], [3.988, 5.536, 24.899], [3.977, 7.027, 26.82], [5.991, 8.402, 26.758], [6.012, 9.895, 24.822], [4.006, 5.562, 28.777], [4.058, 6.947, 30.944], [6.083, 8.476, 31.034], [6.006, 9.884, 28.879]]}, "superlattice_after_relaxing": {"cell_A": [[7.99, 0.0, 0.0], [0.0, 11.3, 0.0], [0.0, 0.0, 31.955]], "symbols": ["In", "P", "In", "P", "Al", "P", "Al", "P", "Al", "P", "In", "P", "Al", "P", "Al", "P", "Al", "P", "In", "P", "Al", "P", "Al", "P", "Al", "P", "Al", "P", "Al", "P", "Al", "P", "In", "P", "In", "P", "Al", "P", "Al", "P", "Al", "P", "In", "P", "Al", "P", "Al", "P", "Al", "P", "In", "P", "Al", "P", "Al", "P", "Al", "P", "Al", "P", "Al", "P", "Al", "P", "Ge", "Ge", "Ge", "Ge", "Ge", "Ge", "Ge", "Ge", "Ge", "Ge", "Ge", "Ge", "Ge", "Ge", "Sn", "Ge", "Ge", "Ge", "Ge", "Ge", "Ge", "Ge", "Ge", "Ge", "Ge", "Ge", "Ge", "Ge", "Ge", "Sn", "Ge", "Sn", "Ge", "Ge", "Ge", "Ge", "Ge", "Ge", "Ge", "Ge", "Ge", "Ge", "Ge", "Ge", "Ge", "Ge", "Sn", "Ge", "Ge", "Ge", "Ge", "Ge", "Ge", "Ge", "Ge", "Ge", "Ge", "Ge", "Ge", "Ge", "Ge", "Sn", "Ge", "Sn"], "positions_A": [[7.946, 11.271, 0.923], [7.988, 1.19, 3.117], [2.011, 2.668, 2.985], [1.98, 4.211, 0.955], [7.981, 11.125, 5.005], [7.987, 1.402, 6.793], [2.013, 2.728, 6.844], [2.011, 4.23, 5.0], [7.966, 5.535, 1.001], [7.895, 6.86, 2.985], [2.01, 8.31, 2.973], [2.074, 9.897, 1.001], [7.982, 5.547, 4.976], [0.005, 6.992, 6.876], [2.016, 8.323, 6.858], [2.002, 9.819, 5.033], [4.036, 11.19, 0.985], [4.013, 1.12, 3.005], [5.993, 2.685, 2.996], [6.013, 4.152, 0.913], [4.012, 11.13, 4.986], [4.01, 1.323, 6.872], [5.987, 2.717, 6.846], [5.987, 4.217, 5.021], [4.019, 5.444, 1.113], [4.098, 6.842, 3.03], [5.987, 8.302, 2.998], [5.924, 9.717, 1.06], [4.01, 5.542, 5.001], [3.996, 6.97, 6.884], [5.98, 8.314, 6.852], [5.995, 9.739, 4.94], [7.973, 11.139, 8.799], [7.992, 1.225, 10.902], [2.022, 2.723, 10.768], [2.0, 4.211, 8.71], [7.972, 11.13, 12.786], [7.98, 1.347, 14.64], [1.996, 2.71, 14.631], [2.001, 4.236, 12.808], [7.978, 5.539, 8.772], [7.893, 6.859, 10.764], [2.017, 8.299, 10.775], [2.1, 9.753, 8.713], [7.973, 5.543, 12.758], [-0.002, 7.036, 14.631], [1.996, 8.384, 14.647], [1.997, 9.841, 12.795], [4.015, 11.142, 8.77], [3.998, 1.132, 10.761], [5.973, 2.724, 10.778], [5.996, 4.187, 8.702], [4.013, 11.131, 12.741], [4.003, 1.349, 14.612], [5.992, 2.721, 14.674], [5.99, 4.206, 12.836], [4.013, 5.532, 8.78], [4.097, 6.826, 10.783], [5.976, 8.298, 10.747], [5.894, 9.664, 8.793], [4.012, 5.535, 12.773], [3.995, 7.045, 14.614], [5.992, 8.393, 14.597], [5.993, 9.751, 12.654], [7.994, 0.048, 16.634], [7.997, 1.584, 18.554], [1.985, 2.999, 18.617], [1.999, 4.271, 16.546], [0.053, 0.285, 20.603], [0.013, 1.571, 22.7], [1.998, 2.993, 22.742], [1.976, 4.336, 20.67], [0.014, 5.705, 16.611], [0.016, 7.164, 18.604], [1.993, 8.63, 18.632], [1.998, 9.921, 16.568], [7.965, 5.762, 20.645], [7.934, 7.091, 22.721], [1.92, 8.714, 22.695], [1.976, 10.14, 20.554], [3.986, 0.064, 16.631], [3.983, 1.587, 18.589], [6.0, 2.966, 18.609], [5.986, 4.303, 16.578], [3.934, 0.247, 20.637], [3.978, 1.561, 22.72], [5.987, 2.969, 22.726], [6.008, 4.293, 20.645], [3.975, 5.717, 16.58], [3.971, 7.165, 18.558], [5.989, 8.537, 18.53], [5.987, 9.935, 16.529], [4.011, 5.673, 20.503], [4.059, 7.075, 22.668], [6.08, 8.612, 22.822], [6.009, 10.016, 20.658], [7.978, 0.184, 24.748], [7.985, 1.574, 26.74], [1.976, 2.962, 26.796], [1.979, 4.34, 24.787], [0.057, 0.277, 28.773], [0.013, 1.585, 30.833], [2.031, 2.966, 30.884], [1.987, 4.36, 28.824], [0.0, 5.754, 24.769], [0.013, 7.172, 26.783], [1.988, 8.639, 26.799], [1.985, 10.111, 24.853], [7.972, 5.792, 28.835], [7.931, 7.003, 30.973], [1.942, 8.598, 30.822], [1.984, 10.135, 28.747], [4.009, 0.166, 24.768], [3.997, 1.585, 26.78], [6.01, 2.949, 26.796], [6.002, 4.33, 24.791], [3.929, 0.266, 28.835], [3.987, 1.474, 30.972], [5.963, 2.934, 30.821], [5.996, 4.349, 28.789], [3.986, 5.689, 24.828], [3.976, 7.189, 26.746], [5.997, 8.556, 26.751], [6.01, 10.031, 24.795], [4.001, 5.723, 28.689], [4.051, 6.928, 30.953], [6.048, 8.501, 31.009], [5.998, 10.025, 28.903]]}, "run_times": ["r²SCAN+rVV10 relaxation of a strained layer in VASP, 2 runs (32 atoms): 1,362 to 1,775 s each on 16 vCPUs (AMD EPYC).", "r²SCAN and HSE06 levels of a strained layer in VASP, 2 runs (32 atoms): 970 to 3,735 s each on 16 vCPUs (AMD EPYC).", "r²SCAN levels of a strained layer, without and with spin–orbit coupling, in VASP, 2 runs (32 atoms): 331 to 1,237 s each on 16 vCPUs (AMD EPYC, Intel Xeon).", "r²SCAN relaxation of the superlattice in VASP (128 atoms): 2,607 s on 60 vCPUs (Intel Xeon)."]}